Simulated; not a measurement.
{"formula": "Sc5Ag4Si6", "space_group": "Immm", "property": "surface energy and work function", "of": {"face": "(0 1 1)", "terminations": ["Ag, with Si at 0.64 Å beneath it as cut", "Si, with Sc at 0.10 Å beneath it as cut"]}, "method": {"name": "r²SCAN on a slab", "program": "dft", "known_error": "In our r²SCAN tests, work functions were 0.2 eV too low on average and up to 0.7 (37 faces of 16 crystals), and five elements' mean surface energies within 21% of measurement; compounds' are untested."}, "notes": ["The surface stress is rough: in our test on one face of a metal, it went from 0.8 to 1.9 N/m with the mesh and the thickness.", "The cut breaks 17.9 Sc–Ag (2.96 to 3.49 Å), 14.9 Sc–Si (2.78 to 2.97 Å), 3.0 Ag–Si (2.50 Å), 3.0 Sc–Sc (3.60 Å) and 3.0 Si–Si (2.31 Å) bonds per nm², for the two new faces together.", "The slab's two sides differ, so its energy and stress are their means, and any pair of numbers is in the order of the terminations.", "The slab is bare and stoichiometric. A learned potential (PET-OMat) chose its cut and starting positions, from which r²SCAN relaxed it, with its middle held. A reconstruction may have been missed, and no other thickness was tried."], "caution": "Some of these results are doubtful; see the notes after them.", "structure": {"cell": {"a": 4.041, "b": 9.765, "c": 13.379}, "sites": [["Sc", "2a", 0, 0, 0], ["Sc", "4h", 0, 0.1689, 0.5], ["Sc", "4i", 0, 0, 0.2692], ["Ag", "8l", 0, 0.2711, 0.1701], ["Si", "4j", 0.5, 0, 0.4133], ["Si", "8l", 0, 0.3817, 0.3623]], "relaxed_in": "r²SCAN", "starting_structure": "a calculated one, made by putting other elements into a structure from the Materials Project or the Crystallography Open Database and relaxing it with the learned potential PET-OMat", "slab": {"atoms": 30, "thickness_A": 15.8, "surface_cell": {"a": 4.04, "b": 8.52, "gamma": 76.3}}}, "values": {"mean_surface_energy_J_per_m2": 1.2, "work_function_eV": [4.12, 3.36], "mean_tensile_surface_stress_averaged_over_directions_N_per_m": 1.3, "outer_atoms_move_out_from_slab_middle_A": [{"Ag": -0.18}, {"Si": -0.05}]}, "ground_state": {"method": "r²SCAN", "program": "dft", "energy_above_hull_meV_per_atom": 58, "magnetic_order": "ferromagnetic", "kind_of_order_is_decided_in_this_method": false}, "notes_on_the_results": {"notes": ["The slab loses the crystal's weak moments, of up to 0.06 μB, so its energy is counted from the crystal without them. A run can lose moments even where they would lower its energy, so a slab with moments may be lower.", "The remaining notes are on the crystal's structure and ground state.", "The magnetic order is undecided, since the lowest states are too close to rank with confidence. DFT often gives a metal weak moments that the real one lacks, so this one's may not be real."]}, "run_times": {"this_property": ["The learned potential PET-OMat, first guess at the structure, which DFT may not use (15 atoms): 13 s on 4 vCPUs (AMD EPYC).", "The learned potential PET-OMat, screening and relaxations of candidate slabs, 3 runs (at most 96 atoms): from 69 s (1 face) to 6.3 min (15 faces) on 16 vCPUs (AMD EPYC), summing to 9.7 min.", "r²SCAN relaxation in a fixed cell, 5 runs (spin-polarised, cell with vacuum): from 47 s (30 atoms, 36 k-points, 6 steps) to 6.4 min (30 atoms, 45 k-points, 5 steps) on 16 vCPUs, summing to 17 min.", "r²SCAN single point, 11 runs: from 19 s (30 atoms, 84 k-points, cell with vacuum) to 11 min (90 atoms, 30 k-points, spin-polarised, cell with vacuum) on 16 vCPUs, summing to 39 min.", "Together these used 18 vCPU-hours.", "These runs were for 3 cuts of its faces together."]}}